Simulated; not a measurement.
{"formula": "CeAu4Cd2", "space_group": "I4/mmm", "property": "surface energy and work function", "of": {"face": "(1 1 0)", "terminations": ["CeAu2, with Au at 1.99 Å beneath it as cut", "Au, with 2 Cd at 0.55 Å beneath it as cut"]}, "method": {"name": "r²SCAN on a slab", "program": "dft", "known_error": "In our r²SCAN tests on four faces of Fe and Ni, work functions were 0.25 to 1.0 eV too low, and Fe's mean surface energy matched measurement; other magnets' are untested."}, "notes": ["The slab was started in the crystal's magnetic order, and no other was tried at the face.", "Its f electrons can settle in other orbitals than the crystal's, which isn't checked directly. In our tests that moved a metal's surface energy by about 0.1 J/m², and made an oxide's far too high.", "The surface stress is rough: in our test on one face of a metal, it went from 0.8 to 1.9 N/m with the mesh and the thickness.", "The moments are sizes, for each element's outermost atoms, however deep those lie. Each is within a sphere whose radius is about 0.4 of its atom's shortest bond, so a change in that bond at the face changes the value by that alone.", "The slab's two sides differ, so its energy and stress are their means, and any pair of numbers is in the order of the terminations.", "The slab is bare and stoichiometric. A learned potential (PET-OMat) chose its cut and starting positions, from which r²SCAN relaxed it, with its middle held. A reconstruction may have been missed, and no other thickness was tried.", "The values leave out spin–orbit coupling.", "The remaining notes are on the crystal's structure and ground state.", "r²SCAN leaves the 4f electron of trivalent Ce at the Fermi level, which can make an insulator a metal. A partly filled 4f shell has several states in r²SCAN, and a calculation can end in one that is up to 0.1 eV per atom above the lowest.", "r²SCAN can give a metal moments that are too large, or that the real one lacks, and can choose the wrong order."], "caution": "Some of these results are doubtful; see the notes after them.", "values": {"mean_surface_energy_J_per_m2": 0.89, "work_function_eV": [3.69, 4.2], "mean_tensile_surface_stress_averaged_over_directions_N_per_m": 1.6, "outer_atoms_move_out_from_slab_middle_A": [{"Au": 0.07, "Ce": -0.09}, {"Au": -0.14}], "moment_within_spheres_of_topmost_atoms_μB": [{"Ce": 1.07}, {"Ce": 1.02}], "their_moment_within_spheres_in_the_crystal_μB": [{"Ce": 1.0}, {"Ce": 1.0}]}, "structure": {"cell": {"a": 7.178, "c": 5.58}, "sites": [["Ce", "2a", 0, 0, 0], ["Au", "8h", 0.3043, 0.3043, 0], ["Cd", "4d", 0, 0.5, 0.25]], "relaxed_in": "r²SCAN", "starting_structure": "a calculated one from the Open Quantum Materials Database", "slab": {"atoms": 42, "thickness_A": 15.2, "surface_cell": {"a": 5.79, "b": 9.79, "gamma": 87.6}}}, "ground_state": {"method": "r²SCAN", "program": "dft", "energy_above_hull_meV_per_atom": 0, "magnetic_order": "antiferromagnetic"}, "notes_on_the_results": {"notes": ["Those differ slightly, which adds to the error of any difference between the runs, and can by itself fail a check.", "The cut breaks 14.1 Au–Cd (2.95 Å), 10.6 Ce–Au (3.09 to 3.42 Å) and 7.1 Au–Au (2.81 Å) bonds per nm², for the two new faces together.", "Another cut of this face gives 1.0 J/m², as the mean of its two sides."]}, "run_times": {"this_property": ["The learned potential PET-OMat, first guess at the structure, which DFT may not use (14 atoms): 9 s on 4 vCPUs (AMD EPYC).", "The learned potential PET-OMat, screening and relaxations of candidate slabs, 3 runs (at most 96 atoms): from 37 s (1 face) to 4.9 min (12 faces) on 16 vCPUs, summing to 6.3 min.", "r²SCAN relaxation in a fixed cell, 4 runs (spin-polarised, cell with vacuum): from 13 min (42 atoms, 16 k-points, 5 steps) to 17 min (56 atoms, 28 k-points, 6 steps) on 16 vCPUs (AMD EPYC), summing to 57 min.", "r²SCAN single point, 7 runs (spin-polarised): from 3.4 min (14 atoms, 684 k-points) to 62 min (42 atoms, 60 k-points, cell with vacuum) on 16 vCPUs (AMD EPYC), summing to 2.4 h.", "r²SCAN relaxation in a fixed cell, with its SCF unconverged, 2 runs (spin-polarised, cell with vacuum): 50 min (42 atoms, 16 k-points) and 58 min (28 atoms, 49 k-points, 2 steps) on 16 vCPUs (AMD EPYC).", "r²SCAN relaxation in a fixed cell, 2 runs (spin-polarised, cell with vacuum): 2.4 h (28 atoms, 49 k-points, 6 steps) and 4.1 h (42 atoms, 16 k-points, 5 steps) on 32 vCPUs.", "r²SCAN single point, with its SCF unconverged (28 atoms, 100 k-points, spin-polarised, cell with vacuum): 45 min on 16 vCPUs (AMD EPYC).", "r²SCAN single point, with its SCF unconverged (42 atoms, 36 k-points, spin-polarised, cell with vacuum): 50 min on 32 vCPUs (AMD EPYC).", "r²SCAN single point, 2 runs (spin-polarised, cell with vacuum): 90 min (28 atoms, 100 k-points) and 2.4 h (42 atoms, 36 k-points) on 32 vCPUs (Intel Xeon).", "r²SCAN single point (14 atoms, 800 k-points, spin-polarised): 11 min on 16 vCPUs (AMD EPYC).", "r²SCAN single point, out of memory (42 atoms, 36 k-points, spin-polarised, cell with vacuum): 3 s on 32 vCPUs (AMD EPYC).", "Together these used 456 vCPU-hours.", "These runs were for 6 cuts of its faces together."]}}